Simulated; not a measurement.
{"formula": "Ba4Zr3TiO12", "space_group": "P4/mmm", "property": "shifts of the vibrations at Γ with pressure", "method": {"name": "harmonic modes at Γ, from force constants by perturbation theory in r²SCAN, in cells with 2% less and more volume, with the shape and atoms relaxed", "program": "The DFT code, with our own scripts for the modes and their slopes", "known_error": "In our tests on 14 insulators without moments, half of 62 measured slopes, all under 10 cm⁻¹ per GPa, were met within 0.4, and nine in ten within 1.1."}, "notes": ["A Grüneisen parameter is −d ln ν/d ln V, and a slope is that times the frequency over the bulk modulus, both at zero pressure and 0 K.", "A line whose frequency is imaginary or zero is given no shift.", "In our tests, two codes' Grüneisen parameters differed by up to 0.15 for lines above 170 cm⁻¹, and mostly by up to 0.4 for those from 90 to 150, and none under 90 was compared. For a line near 90 cm⁻¹ that pressure softens fast, they were −5.9 and −4.4.", "Polar modes are taken at their transverse frequencies.", "A negative frequency is an imaginary one.", "The remaining notes are on the crystal's structure and ground state.", "The gap in r²SCAN is typically 20 to 30% too narrow, by our tests."], "caution": "Some of these results are doubtful; see the notes after them.", "structure": {"cell": {"a": 4.165, "c": 16.566}, "sites": [["Ba", "2g", 0, 0, 0.1278], ["Ba", "2g", 0, 0, 0.3831], ["Zr", "1c", 0.5, 0.5, 0], ["Zr", "2h", 0.5, 0.5, 0.2546], ["Ti", "1d", 0.5, 0.5, 0.5], ["O", "2e", 0, 0.5, 0.5], ["O", "2f", 0, 0.5, 0], ["O", "2h", 0.5, 0.5, 0.1276], ["O", "2h", 0.5, 0.5, 0.3836], ["O", "4i", 0, 0.5, 0.2544]], "relaxed_in": "r²SCAN", "starting_structure": "a calculated one from the Materials Project"}, "values": {"highest_mode_slope_cm-1_per_GPa": null, "highest_mode_gruneisen_parameter": null, "least_gruneisen_parameter_of_modes_from_50_cm-1": null, "modes": [{"frequency_cm-1": -324, "symmetry": "Eu", "allowed_in": "infrared", "gruneisen_parameter": null, "slope_cm-1_per_GPa": null, "kinetic_energy_and_motion": "O 52%, Ti 48%; stretches Ti–O"}, {"frequency_cm-1": 66, "symmetry": "Eg", "allowed_in": "Raman", "gruneisen_parameter": null, "slope_cm-1_per_GPa": null, "kinetic_energy_and_motion": "Ba 72%, Zr 22%"}, {"frequency_cm-1": 67, "symmetry": "Eu", "allowed_in": "infrared", "gruneisen_parameter": null, "slope_cm-1_per_GPa": null, "kinetic_energy_and_motion": "Ba 77%"}, {"frequency_cm-1": 89, "symmetry": "Eg", "allowed_in": "Raman", "gruneisen_parameter": null, "slope_cm-1_per_GPa": null, "kinetic_energy_and_motion": "Ba 99%"}, {"frequency_cm-1": 104, "symmetry": "A2u", "allowed_in": "infrared", "gruneisen_parameter": null, "slope_cm-1_per_GPa": null, "kinetic_energy_and_motion": "Ba 80%, O 18%"}, {"frequency_cm-1": 112, "symmetry": "A2u", "allowed_in": "infrared", "gruneisen_parameter": null, "slope_cm-1_per_GPa": null, "kinetic_energy_and_motion": "O 50%, Ba 44%"}, {"frequency_cm-1": 112, "symmetry": "A1g", "allowed_in": "Raman", "gruneisen_parameter": null, "slope_cm-1_per_GPa": null, "kinetic_energy_and_motion": "Ba 87%"}, {"frequency_cm-1": 118, "symmetry": "Eu", "allowed_in": "infrared", "gruneisen_parameter": null, "slope_cm-1_per_GPa": null, "kinetic_energy_and_motion": "Ba 39%, O 37%, Zr 23%"}, {"frequency_cm-1": 126, "symmetry": "Eg", "allowed_in": "Raman", "gruneisen_parameter": null, "slope_cm-1_per_GPa": null, "kinetic_energy_and_motion": "Zr 40%, O 32%, Ba 27%"}, {"frequency_cm-1": 127, "symmetry": "Eu", "allowed_in": "infrared", "gruneisen_parameter": null, "slope_cm-1_per_GPa": null, "kinetic_energy_and_motion": "Zr 56%, O 29%, Ba 16%"}, {"frequency_cm-1": 140, "symmetry": "A1g", "allowed_in": "Raman", "gruneisen_parameter": null, "slope_cm-1_per_GPa": null, "kinetic_energy_and_motion": "Ba 99%"}, {"frequency_cm-1": 157, "symmetry": "Eu", "allowed_in": "infrared", "gruneisen_parameter": null, "slope_cm-1_per_GPa": null, "kinetic_energy_and_motion": "O 47%, Ti 32%"}, {"frequency_cm-1": 170, "symmetry": "A2u", "allowed_in": "infrared", "gruneisen_parameter": null, "slope_cm-1_per_GPa": null, "kinetic_energy_and_motion": "Zr 59%, O 22%"}, {"frequency_cm-1": 182, "symmetry": "A1g", "allowed_in": "Raman", "gruneisen_parameter": null, "slope_cm-1_per_GPa": null, "kinetic_energy_and_motion": "Zr 65%, O 22%"}, {"frequency_cm-1": 188, "symmetry": "B2u", "allowed_in": "neither Raman nor infrared", "gruneisen_parameter": null, "slope_cm-1_per_GPa": null, "kinetic_energy_and_motion": "O 100%"}, {"frequency_cm-1": 197, "symmetry": "A2u", "allowed_in": "infrared", "gruneisen_parameter": null, "slope_cm-1_per_GPa": null, "kinetic_energy_and_motion": "Zr 55%, O 29%"}, {"frequency_cm-1": 200, "symmetry": "Eu", "allowed_in": "infrared", "gruneisen_parameter": null, "slope_cm-1_per_GPa": null, "kinetic_energy_and_motion": "O 71%, Zr 26%"}, {"frequency_cm-1": 204, "symmetry": "B1g", "allowed_in": "Raman", "gruneisen_parameter": null, "slope_cm-1_per_GPa": null, "kinetic_energy_and_motion": "O 100%"}, {"frequency_cm-1": 205, "symmetry": "Eg", "allowed_in": "Raman", "gruneisen_parameter": null, "slope_cm-1_per_GPa": null, "kinetic_energy_and_motion": "O 69%, Zr 30%"}, {"frequency_cm-1": 207, "symmetry": "Eu", "allowed_in": "infrared", "gruneisen_parameter": null, "slope_cm-1_per_GPa": null, "kinetic_energy_and_motion": "O 73%, Zr 26%"}, {"frequency_cm-1": 215, "symmetry": "B2u", "allowed_in": "neither Raman nor infrared", "gruneisen_parameter": null, "slope_cm-1_per_GPa": null, "kinetic_energy_and_motion": "O 100%"}, {"frequency_cm-1": 229, "symmetry": "Eu", "allowed_in": "infrared", "gruneisen_parameter": null, "slope_cm-1_per_GPa": null, "kinetic_energy_and_motion": "O 81%, Zr 18%"}, {"frequency_cm-1": 250, "symmetry": "A2u", "allowed_in": "infrared", "gruneisen_parameter": null, "slope_cm-1_per_GPa": null, "kinetic_energy_and_motion": "O 47%, Ti 36%"}, {"frequency_cm-1": 254, "symmetry": "Eg", "allowed_in": "Raman", "gruneisen_parameter": null, "slope_cm-1_per_GPa": null, "kinetic_energy_and_motion": "O 95%"}, {"frequency_cm-1": 264, "symmetry": "Eu", "allowed_in": "infrared", "gruneisen_parameter": null, "slope_cm-1_per_GPa": null, "kinetic_energy_and_motion": "O 99%"}, {"frequency_cm-1": 292, "symmetry": "Eg", "allowed_in": "Raman", "gruneisen_parameter": null, "slope_cm-1_per_GPa": null, "kinetic_energy_and_motion": "O 100%"}, {"frequency_cm-1": 320, "symmetry": "B2u", "allowed_in": "neither Raman nor infrared", "gruneisen_parameter": null, "slope_cm-1_per_GPa": null, "kinetic_energy_and_motion": "O 100%"}, {"frequency_cm-1": 403, "symmetry": "A1g", "allowed_in": "Raman", "gruneisen_parameter": null, "slope_cm-1_per_GPa": null, "kinetic_energy_and_motion": "O 77%, Zr 23%"}, {"frequency_cm-1": 418, "symmetry": "A2u", "allowed_in": "infrared", "gruneisen_parameter": null, "slope_cm-1_per_GPa": null, "kinetic_energy_and_motion": "O 70%, Zr 30%"}, {"frequency_cm-1": 421, "symmetry": "Eu", "allowed_in": "infrared", "gruneisen_parameter": null, "slope_cm-1_per_GPa": null, "kinetic_energy_and_motion": "O 89%"}, {"frequency_cm-1": 480, "symmetry": "A2u", "allowed_in": "infrared", "gruneisen_parameter": null, "slope_cm-1_per_GPa": null, "kinetic_energy_and_motion": "O 97%"}, {"frequency_cm-1": 505, "symmetry": "A2u", "allowed_in": "infrared", "gruneisen_parameter": null, "slope_cm-1_per_GPa": null, "kinetic_energy_and_motion": "O 66%, Ti 30%"}, {"frequency_cm-1": 510, "symmetry": "Eu", "allowed_in": "infrared", "gruneisen_parameter": null, "slope_cm-1_per_GPa": null, "kinetic_energy_and_motion": "O 98%"}, {"frequency_cm-1": 513, "symmetry": "Eg", "allowed_in": "Raman", "gruneisen_parameter": null, "slope_cm-1_per_GPa": null, "kinetic_energy_and_motion": "O 98%"}, {"frequency_cm-1": 520, "symmetry": "Eu", "allowed_in": "infrared", "gruneisen_parameter": null, "slope_cm-1_per_GPa": null, "kinetic_energy_and_motion": "O 98%"}, {"frequency_cm-1": 699, "symmetry": "A1g", "allowed_in": "Raman", "gruneisen_parameter": null, "slope_cm-1_per_GPa": null, "kinetic_energy_and_motion": "O 94%"}, {"frequency_cm-1": 711, "symmetry": "A1g", "allowed_in": "Raman", "gruneisen_parameter": null, "slope_cm-1_per_GPa": null, "kinetic_energy_and_motion": "O 99%"}, {"frequency_cm-1": 720, "symmetry": "A2u", "allowed_in": "infrared", "gruneisen_parameter": null, "slope_cm-1_per_GPa": null, "kinetic_energy_and_motion": "O 85%; stretches Ti–O"}], "bulk_modulus_GPa": 166, "percent_change_of_axes_for_1_percent_of_volume": {"a": 0.33, "c": 0.33}}, "ground_state": {"method": "r²SCAN", "program": "dft", "energy_above_hull_meV_per_atom": 12, "magnetic_order": "none"}, "notes_on_the_results": {"notes": ["An imaginary frequency means that in r²SCAN the crystal would distort along that vibration. Moving the atoms along the vibration at 324i cm⁻¹ would lower the space group to Amm2 or Pmm2, or further, depending on how its components are combined.", "No shift counts as a value, since the structure is unstable as calculated.", "Its harmonic spectrum, by frozen waves, has a mode of 324i cm⁻¹ at Γ, so the crystal may distort at 0 K, and all of this is for the undistorted structure."]}, "run_times": {"this_property": ["r²SCAN relaxation in a fixed cell, 5 runs (20 atoms, 243 k-points): from 9 s (2 steps) to 18 s (5 steps) on 16 vCPUs (AMD EPYC), summing to 60 s.", "r²SCAN DFPT Γ-point phonons with their ground state, 3 runs (20 atoms, 50 k-points): 53 to 56 s each on 16 vCPUs (Intel Xeon), summing to 2.7 min.", "Together these used 60 vCPU-minutes."]}}